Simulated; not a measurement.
{"series": "A film of polar (Pca2₁) ZrO₂ (001), 8 cation planes thick, at the polar bulk's lattice, between two like electrodes, with 1 O added for each outermost cation at the top face", "what_changes": "both electrodes", "about": "These values are gathered from the members' own records, and the series may have further members that aren't given here. A pair of members is compared in the methods that have both. The methods disagree on it if two put it in opposite orders, each by more than any stated margin, and it's otherwise too close to tell if one is within that margin. Signs are counted likewise. A percentage is null where the mean size is within the margin. Agreement between methods doesn't show that they're right.", "quantities": [{"quantity": "the electron barrier at the top electrode, with the polarisation pointing towards it, with HSE06's band edges, in eV", "methods_and_checks": ["Each is a shorted, periodic stack at 0 K, relaxed in r²SCAN+rVV10 in VASP from one domain, with interfaces that the learned potential PET-MAD proposed. The other methods are single points on that structure. The electrodes are strained onto the film, by amounts and in cells that can differ between members. An alloy is one ordered arrangement. A stack with an electrode of pure Fe, Co or Ni has collinear spin, and any other has no spin, even if it's magnetic. A barrier is the distance from the Fermi level to the film's band edge, extrapolated to its outermost cations along the straight line of the electrostatic potential at its middle's atoms, whose slope is the field. In a polar (001) fluorite that line is fitted with a tail from each face, which falls to 31% a plane, so its field is the one that the middle would have without the faces' distortions. The values with HSE06's edges are r²SCAN+rVV10's, moved by HSE06's shift of the edge in the film's bulk, so for one bulk their changes are r²SCAN+rVV10's own. These ideal interfaces miss our marks against measured ones, which are rough, oxidised and full of defects. Our 52 barriers with HSE06's edges are a mean of 0.6 eV (28%) off, counting three that we couldn't calculate as wholly wrong, and their changes between electrodes 0.47 eV (94%), with 71% of signs right. In GaN the Fermi level always came out too near the valence band, by up to 1.2 eV. In our own tests, HSE06 in the whole stack differed from its edges alone by a mean of 0.15 eV, and by up to 0.7 (25%). An electrode twice as thick moved two stacks' barriers by up to 0.07 eV (3%), and Quantum ESPRESSO matched VASP's PBEsol barriers to a mean of 0.01 eV (under 1%). Faces of nearly the same energy can have very different barriers, and the search can miss a lower one. Between HfO₂, Hf₀.₅Zr₀.₅O₂ and ZrO₂ on one electrode, beyond the usual shift between those films, 30% of the barriers differed by over 0.25 eV (14% of their mean), and the worst by 2.5 eV, which can reverse the change on switching. So such a difference may come from the face that was found, and not from the film or electrode."], "members": [{"member": "Mo(110)", "note": "Its cell has 80 Å², with an electrode strained by up to 3%. The film is reconstructed at the face that the polarisation points towards, which can move a barrier by several tenths of an eV. It has doubts on the k-mesh.", "HSE06's edges on r²SCAN+rVV10's line-up": 1.82}, {"member": "Ti-ended TiN(111)", "note": "Its cell has 80 Å², with an electrode strained by up to 2%. The film is reconstructed at the face that the polarisation points towards, which can move a barrier by several tenths of an eV. It has doubts on carriers that may spill into the film in r²SCAN+rVV10 and a barrier that electrons in the film probably pin.", "HSE06's edges on r²SCAN+rVV10's line-up": 1.58}, {"member": "W(110)", "note": "Its cell has 80 Å², with an electrode strained by up to 3%. It has doubts on the k-mesh.", "HSE06's edges on r²SCAN+rVV10's line-up": 1.7}]}, {"quantity": "the electron barrier at the top electrode, with the polarisation pointing towards it, in eV", "methods_and_checks": ["Each is a shorted, periodic stack at 0 K, relaxed in r²SCAN+rVV10 in VASP from one domain, with interfaces that the learned potential PET-MAD proposed. The other methods are single points on that structure. The electrodes are strained onto the film, by amounts and in cells that can differ between members. An alloy is one ordered arrangement. A stack with an electrode of pure Fe, Co or Ni has collinear spin, and any other has no spin, even if it's magnetic. A barrier is the distance from the Fermi level to the film's band edge, extrapolated to its outermost cations along the straight line of the electrostatic potential at its middle's atoms, whose slope is the field. In a polar (001) fluorite that line is fitted with a tail from each face, which falls to 31% a plane, so its field is the one that the middle would have without the faces' distortions. These ideal interfaces miss our marks against measured ones, which are rough, oxidised and full of defects. Our 52 barriers with HSE06's edges are a mean of 0.6 eV (28%) off, counting three that we couldn't calculate as wholly wrong, and their changes between electrodes 0.47 eV (94%), with 71% of signs right. In GaN the Fermi level always came out too near the valence band, by up to 1.2 eV. In our own tests, HSE06 in the whole stack differed from its edges alone by a mean of 0.15 eV, and by up to 0.7 (25%). An electrode twice as thick moved two stacks' barriers by up to 0.07 eV (3%), and Quantum ESPRESSO matched VASP's PBEsol barriers to a mean of 0.01 eV (under 1%). Faces of nearly the same energy can have very different barriers, and the search can miss a lower one. Between HfO₂, Hf₀.₅Zr₀.₅O₂ and ZrO₂ on one electrode, beyond the usual shift between those films, 30% of the barriers differed by over 0.25 eV (14% of their mean), and the worst by 2.5 eV, which can reverse the change on switching. So such a difference may come from the face that was found, and not from the film or electrode."], "members": [{"member": "Mo(110)", "note": "Its cell has 80 Å², with an electrode strained by up to 3%. The film is reconstructed at the face that the polarisation points towards, which can move a barrier by several tenths of an eV. It has doubts on the k-mesh.", "r²SCAN+rVV10": 1.41, "PBEsol": 1.2, "LDA": 1.16, "RPBE": 1.25, "TASK": 1.7}, {"member": "Ti-ended TiN(111)", "note": "Its cell has 80 Å², with an electrode strained by up to 2%. The film is reconstructed at the face that the polarisation points towards, which can move a barrier by several tenths of an eV. It has doubts on carriers that may spill into the film in r²SCAN+rVV10 and a barrier that electrons in the film probably pin.", "r²SCAN+rVV10": 1.17, "PBEsol": 1.01, "LDA": 1.0, "RPBE": 1.05, "TASK": 1.4}, {"member": "W(110)", "note": "Its cell has 80 Å², with an electrode strained by up to 3%. It has doubts on the k-mesh.", "r²SCAN+rVV10": 1.29, "PBEsol": 1.09, "LDA": 1.05, "RPBE": 1.13, "TASK": 1.6}], "agreement": {"margin": 0.05, "all methods": {"on_each_member's_sign": {"agree": 3, "disagree": 0}, "on_each_pair's_order": {"agree": 2, "disagree": 0, "too_close_to_tell": 1}}, "PBEsol against r²SCAN+rVV10": {"on_each_member's_sign": {"agree": 3, "disagree": 0}, "on_each_pair's_order": {"agree": 3, "disagree": 0}, "mean_difference": -0.19, "mean_absolute_difference_as_percent_of_the_mean_size": 14.7, "mean_absolute_difference_in_changes_between_members_as_percent_of_their_mean_size": 20.8}, "LDA against r²SCAN+rVV10": {"on_each_member's_sign": {"agree": 3, "disagree": 0}, "on_each_pair's_order": {"agree": 2, "disagree": 0, "too_close_to_tell": 1}, "mean_difference": -0.22, "mean_absolute_difference_as_percent_of_the_mean_size": 17.1, "mean_absolute_difference_in_changes_between_members_as_percent_of_their_mean_size": 33.3}, "RPBE against r²SCAN+rVV10": {"on_each_member's_sign": {"agree": 3, "disagree": 0}, "on_each_pair's_order": {"agree": 3, "disagree": 0}, "mean_difference": -0.147, "mean_absolute_difference_as_percent_of_the_mean_size": 11.4, "mean_absolute_difference_in_changes_between_members_as_percent_of_their_mean_size": 16.7}, "TASK against r²SCAN+rVV10": {"on_each_member's_sign": {"agree": 3, "disagree": 0}, "on_each_pair's_order": {"agree": 3, "disagree": 0}, "mean_difference": 0.277, "mean_absolute_difference_as_percent_of_the_mean_size": 21.4, "mean_absolute_difference_in_changes_between_members_as_percent_of_their_mean_size": 33.3}}}, {"quantity": "the electron barrier at the top electrode, with the polarisation pointing away from it, with HSE06's band edges, in eV", "methods_and_checks": ["Each is a shorted, periodic stack at 0 K, relaxed in r²SCAN+rVV10 in VASP from one domain, with interfaces that the learned potential PET-MAD proposed. The other methods are single points on that structure. The electrodes are strained onto the film, by amounts and in cells that can differ between members. An alloy is one ordered arrangement. A stack with an electrode of pure Fe, Co or Ni has collinear spin, and any other has no spin, even if it's magnetic. A barrier is the distance from the Fermi level to the film's band edge, extrapolated to its outermost cations along the straight line of the electrostatic potential at its middle's atoms, whose slope is the field. In a polar (001) fluorite that line is fitted with a tail from each face, which falls to 31% a plane, so its field is the one that the middle would have without the faces' distortions. The values with HSE06's edges are r²SCAN+rVV10's, moved by HSE06's shift of the edge in the film's bulk, so for one bulk their changes are r²SCAN+rVV10's own. These ideal interfaces miss our marks against measured ones, which are rough, oxidised and full of defects. Our 52 barriers with HSE06's edges are a mean of 0.6 eV (28%) off, counting three that we couldn't calculate as wholly wrong, and their changes between electrodes 0.47 eV (94%), with 71% of signs right. In GaN the Fermi level always came out too near the valence band, by up to 1.2 eV. In our own tests, HSE06 in the whole stack differed from its edges alone by a mean of 0.15 eV, and by up to 0.7 (25%). An electrode twice as thick moved two stacks' barriers by up to 0.07 eV (3%), and Quantum ESPRESSO matched VASP's PBEsol barriers to a mean of 0.01 eV (under 1%). Faces of nearly the same energy can have very different barriers, and the search can miss a lower one. Between HfO₂, Hf₀.₅Zr₀.₅O₂ and ZrO₂ on one electrode, beyond the usual shift between those films, 30% of the barriers differed by over 0.25 eV (14% of their mean), and the worst by 2.5 eV, which can reverse the change on switching. So such a difference may come from the face that was found, and not from the film or electrode."], "members": [{"member": "Mo(110)", "note": "Its cell has 80 Å², with an electrode strained by up to 3%. The film is reconstructed at the face that the polarisation points towards, which can move a barrier by several tenths of an eV. It has doubts on the k-mesh.", "HSE06's edges on r²SCAN+rVV10's line-up": 2.1}, {"member": "Ti-ended TiN(111)", "note": "Its cell has 80 Å², with an electrode strained by up to 2%. The film is reconstructed at the face that the polarisation points towards, which can move a barrier by several tenths of an eV. It has doubts on carriers that may spill into the film in r²SCAN+rVV10 and a barrier that electrons in the film probably pin.", "HSE06's edges on r²SCAN+rVV10's line-up": 1.72}, {"member": "W(110)", "note": "Its cell has 80 Å², with an electrode strained by up to 3%. It has doubts on the k-mesh.", "HSE06's edges on r²SCAN+rVV10's line-up": 2.34}]}, {"quantity": "the electron barrier at the top electrode, with the polarisation pointing away from it, in eV", "methods_and_checks": ["Each is a shorted, periodic stack at 0 K, relaxed in r²SCAN+rVV10 in VASP from one domain, with interfaces that the learned potential PET-MAD proposed. The other methods are single points on that structure. The electrodes are strained onto the film, by amounts and in cells that can differ between members. An alloy is one ordered arrangement. A stack with an electrode of pure Fe, Co or Ni has collinear spin, and any other has no spin, even if it's magnetic. A barrier is the distance from the Fermi level to the film's band edge, extrapolated to its outermost cations along the straight line of the electrostatic potential at its middle's atoms, whose slope is the field. In a polar (001) fluorite that line is fitted with a tail from each face, which falls to 31% a plane, so its field is the one that the middle would have without the faces' distortions. These ideal interfaces miss our marks against measured ones, which are rough, oxidised and full of defects. Our 52 barriers with HSE06's edges are a mean of 0.6 eV (28%) off, counting three that we couldn't calculate as wholly wrong, and their changes between electrodes 0.47 eV (94%), with 71% of signs right. In GaN the Fermi level always came out too near the valence band, by up to 1.2 eV. In our own tests, HSE06 in the whole stack differed from its edges alone by a mean of 0.15 eV, and by up to 0.7 (25%). An electrode twice as thick moved two stacks' barriers by up to 0.07 eV (3%), and Quantum ESPRESSO matched VASP's PBEsol barriers to a mean of 0.01 eV (under 1%). Faces of nearly the same energy can have very different barriers, and the search can miss a lower one. Between HfO₂, Hf₀.₅Zr₀.₅O₂ and ZrO₂ on one electrode, beyond the usual shift between those films, 30% of the barriers differed by over 0.25 eV (14% of their mean), and the worst by 2.5 eV, which can reverse the change on switching. So such a difference may come from the face that was found, and not from the film or electrode."], "members": [{"member": "Mo(110)", "note": "Its cell has 80 Å², with an electrode strained by up to 3%. The film is reconstructed at the face that the polarisation points towards, which can move a barrier by several tenths of an eV. It has doubts on the k-mesh.", "r²SCAN+rVV10": 1.69, "PBEsol": 1.38, "LDA": 1.35, "RPBE": 1.45, "TASK": 2.07}, {"member": "Ti-ended TiN(111)", "note": "Its cell has 80 Å², with an electrode strained by up to 2%. The film is reconstructed at the face that the polarisation points towards, which can move a barrier by several tenths of an eV. It has doubts on carriers that may spill into the film in r²SCAN+rVV10 and a barrier that electrons in the film probably pin.", "r²SCAN+rVV10": 1.31, "PBEsol": 1.13, "LDA": 1.12, "RPBE": 1.17, "TASK": 1.58}, {"member": "W(110)", "note": "Its cell has 80 Å², with an electrode strained by up to 3%. It has doubts on the k-mesh.", "r²SCAN+rVV10": 1.93, "PBEsol": 1.6, "LDA": 1.58, "RPBE": 1.65, "TASK": 2.33}], "agreement": {"margin": 0.05, "all methods": {"on_each_member's_sign": {"agree": 3, "disagree": 0}, "on_each_pair's_order": {"agree": 3, "disagree": 0}}, "PBEsol against r²SCAN+rVV10": {"on_each_member's_sign": {"agree": 3, "disagree": 0}, "on_each_pair's_order": {"agree": 3, "disagree": 0}, "mean_difference": -0.273, "mean_absolute_difference_as_percent_of_the_mean_size": 16.6, "mean_absolute_difference_in_changes_between_members_as_percent_of_their_mean_size": 24.2}, "LDA against r²SCAN+rVV10": {"on_each_member's_sign": {"agree": 3, "disagree": 0}, "on_each_pair's_order": {"agree": 3, "disagree": 0}, "mean_difference": -0.293, "mean_absolute_difference_as_percent_of_the_mean_size": 17.8, "mean_absolute_difference_in_changes_between_members_as_percent_of_their_mean_size": 25.8}, "RPBE against r²SCAN+rVV10": {"on_each_member's_sign": {"agree": 3, "disagree": 0}, "on_each_pair's_order": {"agree": 3, "disagree": 0}, "mean_difference": -0.22, "mean_absolute_difference_as_percent_of_the_mean_size": 13.4, "mean_absolute_difference_in_changes_between_members_as_percent_of_their_mean_size": 22.6}, "TASK against r²SCAN+rVV10": {"on_each_member's_sign": {"agree": 3, "disagree": 0}, "on_each_pair's_order": {"agree": 3, "disagree": 0}, "mean_difference": 0.35, "mean_absolute_difference_as_percent_of_the_mean_size": 21.3, "mean_absolute_difference_in_changes_between_members_as_percent_of_their_mean_size": 21.0}}}, {"quantity": "the upward polarisation in the film's middle, as a share of the bulk's at the same strain, after relaxing from the upward state", "methods_and_checks": ["Each is a shorted, periodic stack at 0 K, relaxed in r²SCAN+rVV10 in VASP from one domain, with interfaces that the learned potential PET-MAD proposed. The other methods are single points on that structure. The electrodes are strained onto the film, by amounts and in cells that can differ between members. An alloy is one ordered arrangement. A stack with an electrode of pure Fe, Co or Ni has collinear spin, and any other has no spin, even if it's magnetic. The barriers' changes on switching also miss our mark. Eight are a mean of 0.7 eV (130%) from measured ones, which is worse than guessing no change. SrRuO₃'s screening length on BaTiO₃ is 2.1 and 3.4 times two measured ones. An electrode twice as thick moved two stacks' changes by 0.05 eV (14 and 10%). Faces of nearly the same energy can have very different barriers, and the search can miss a lower one. Between HfO₂, Hf₀.₅Zr₀.₅O₂ and ZrO₂ on one electrode, beyond the usual shift between those films, 30% of the barriers differed by over 0.25 eV (14% of their mean), and the worst by 2.5 eV, which can reverse the change on switching. So such a difference may come from the face that was found, and not from the film or electrode."], "members": [{"member": "Mo(110)", "note": "Its cell has 80 Å², with an electrode strained by up to 3%. The film is reconstructed at the face that the polarisation points towards, which can move a barrier by several tenths of an eV. It has doubts on the k-mesh.", "r²SCAN+rVV10": 0.99}, {"member": "Ti-ended TiN(111)", "note": "Its cell has 80 Å², with an electrode strained by up to 2%. The film is reconstructed at the face that the polarisation points towards, which can move a barrier by several tenths of an eV. It has doubts on carriers that may spill into the film in r²SCAN+rVV10 and a barrier that electrons in the film probably pin.", "r²SCAN+rVV10": 1.04}, {"member": "W(110)", "note": "Its cell has 80 Å², with an electrode strained by up to 3%. It has doubts on the k-mesh.", "r²SCAN+rVV10": 0.93}]}, {"quantity": "the downward polarisation in the film's middle, as a share of the bulk's at the same strain, after relaxing from the downward state", "methods_and_checks": ["Each is a shorted, periodic stack at 0 K, relaxed in r²SCAN+rVV10 in VASP from one domain, with interfaces that the learned potential PET-MAD proposed. The other methods are single points on that structure. The electrodes are strained onto the film, by amounts and in cells that can differ between members. An alloy is one ordered arrangement. A stack with an electrode of pure Fe, Co or Ni has collinear spin, and any other has no spin, even if it's magnetic. The barriers' changes on switching also miss our mark. Eight are a mean of 0.7 eV (130%) from measured ones, which is worse than guessing no change. SrRuO₃'s screening length on BaTiO₃ is 2.1 and 3.4 times two measured ones. An electrode twice as thick moved two stacks' changes by 0.05 eV (14 and 10%). Faces of nearly the same energy can have very different barriers, and the search can miss a lower one. Between HfO₂, Hf₀.₅Zr₀.₅O₂ and ZrO₂ on one electrode, beyond the usual shift between those films, 30% of the barriers differed by over 0.25 eV (14% of their mean), and the worst by 2.5 eV, which can reverse the change on switching. So such a difference may come from the face that was found, and not from the film or electrode."], "members": [{"member": "Mo(110)", "note": "Its cell has 80 Å², with an electrode strained by up to 3%. The film is reconstructed at the face that the polarisation points towards, which can move a barrier by several tenths of an eV. It has doubts on the k-mesh.", "r²SCAN+rVV10": 0.93}, {"member": "Ti-ended TiN(111)", "note": "Its cell has 80 Å², with an electrode strained by up to 2%. The film is reconstructed at the face that the polarisation points towards, which can move a barrier by several tenths of an eV. It has doubts on carriers that may spill into the film in r²SCAN+rVV10 and a barrier that electrons in the film probably pin.", "r²SCAN+rVV10": 0.82}, {"member": "W(110)", "note": "Its cell has 80 Å², with an electrode strained by up to 3%. It has doubts on the k-mesh.", "r²SCAN+rVV10": 0.99}]}, {"quantity": "the top electrode's electron barrier with the polarisation pointing away from it, less that with it pointing towards it, in eV", "methods_and_checks": ["Each is a shorted, periodic stack at 0 K, relaxed in r²SCAN+rVV10 in VASP from one domain, with interfaces that the learned potential PET-MAD proposed. The other methods are single points on that structure. The electrodes are strained onto the film, by amounts and in cells that can differ between members. An alloy is one ordered arrangement. A stack with an electrode of pure Fe, Co or Ni has collinear spin, and any other has no spin, even if it's magnetic. A barrier is the distance from the Fermi level to the film's band edge, extrapolated to its outermost cations along the straight line of the electrostatic potential at its middle's atoms, whose slope is the field. In a polar (001) fluorite that line is fitted with a tail from each face, which falls to 31% a plane, so its field is the one that the middle would have without the faces' distortions. A cubic electrode on a perovskite starts from one registry in both polarities, and otherwise each polarity has its own lowest interfaces. A change in their bonding can outweigh the imperfect screening, and reverse the sign. The barriers' changes on switching also miss our mark. Eight are a mean of 0.7 eV (130%) from measured ones, which is worse than guessing no change. SrRuO₃'s screening length on BaTiO₃ is 2.1 and 3.4 times two measured ones. An electrode twice as thick moved two stacks' changes by 0.05 eV (14 and 10%). Faces of nearly the same energy can have very different barriers, and the search can miss a lower one. Between HfO₂, Hf₀.₅Zr₀.₅O₂ and ZrO₂ on one electrode, beyond the usual shift between those films, 30% of the barriers differed by over 0.25 eV (14% of their mean), and the worst by 2.5 eV, which can reverse the change on switching. So such a difference may come from the face that was found, and not from the film or electrode."], "members": [{"member": "Mo(110)", "note": "Its cell has 80 Å², with an electrode strained by up to 3%. The film is reconstructed at the face that the polarisation points towards, which can move a barrier by several tenths of an eV. It has doubts on the k-mesh.", "r²SCAN+rVV10": 0.28, "PBEsol": 0.19, "LDA": 0.19, "RPBE": 0.2, "TASK": 0.37}, {"member": "Ti-ended TiN(111)", "note": "Its cell has 80 Å², with an electrode strained by up to 2%. The film is reconstructed at the face that the polarisation points towards, which can move a barrier by several tenths of an eV. It has doubts on carriers that may spill into the film in r²SCAN+rVV10 and a barrier that electrons in the film probably pin.", "LDA": 0.12, "RPBE": 0.12, "TASK": 0.18}, {"member": "W(110)", "note": "Its cell has 80 Å², with an electrode strained by up to 3%. It has doubts on the k-mesh."}]}, {"quantity": "the top electrode's effective screening length, in Å", "methods_and_checks": ["Each is a shorted, periodic stack at 0 K, relaxed in r²SCAN+rVV10 in VASP from one domain, with interfaces that the learned potential PET-MAD proposed. The other methods are single points on that structure. The electrodes are strained onto the film, by amounts and in cells that can differ between members. An alloy is one ordered arrangement. A stack with an electrode of pure Fe, Co or Ni has collinear spin, and any other has no spin, even if it's magnetic. A barrier is the distance from the Fermi level to the film's band edge, extrapolated to its outermost cations along the straight line of the electrostatic potential at its middle's atoms, whose slope is the field. In a polar (001) fluorite that line is fitted with a tail from each face, which falls to 31% a plane, so its field is the one that the middle would have without the faces' distortions. The effective screening length is ε₀ times the barrier's change on switching, over the displacement field's. A cubic electrode on a perovskite starts from one registry in both polarities, and otherwise each polarity has its own lowest interfaces. A change in their bonding can outweigh the imperfect screening, and reverse the sign. The barriers' changes on switching also miss our mark. Eight are a mean of 0.7 eV (130%) from measured ones, which is worse than guessing no change. SrRuO₃'s screening length on BaTiO₃ is 2.1 and 3.4 times two measured ones. An electrode twice as thick moved two stacks' changes by 0.05 eV (14 and 10%). Faces of nearly the same energy can have very different barriers, and the search can miss a lower one. Between HfO₂, Hf₀.₅Zr₀.₅O₂ and ZrO₂ on one electrode, beyond the usual shift between those films, 30% of the barriers differed by over 0.25 eV (14% of their mean), and the worst by 2.5 eV, which can reverse the change on switching. So such a difference may come from the face that was found, and not from the film or electrode."], "members": [{"member": "Mo(110)", "note": "Its cell has 80 Å², with an electrode strained by up to 3%. The film is reconstructed at the face that the polarisation points towards, which can move a barrier by several tenths of an eV. It has doubts on the k-mesh.", "r²SCAN+rVV10": 0.024}, {"member": "Ti-ended TiN(111)", "note": "Its cell has 80 Å², with an electrode strained by up to 2%. The film is reconstructed at the face that the polarisation points towards, which can move a barrier by several tenths of an eV. It has doubts on carriers that may spill into the film in r²SCAN+rVV10 and a barrier that electrons in the film probably pin.", "r²SCAN+rVV10": 0.013}, {"member": "W(110)", "note": "Its cell has 80 Å², with an electrode strained by up to 3%. It has doubts on the k-mesh."}]}, {"quantity": "the built-in voltage, as the top's electron barrier less the bottom's at no displacement field, in V", "methods_and_checks": ["Each is a shorted, periodic stack at 0 K, relaxed in r²SCAN+rVV10 in VASP from one domain, with interfaces that the learned potential PET-MAD proposed. The other methods are single points on that structure. The electrodes are strained onto the film, by amounts and in cells that can differ between members. An alloy is one ordered arrangement. A stack with an electrode of pure Fe, Co or Ni has collinear spin, and any other has no spin, even if it's magnetic. A barrier is the distance from the Fermi level to the film's band edge, extrapolated to its outermost cations along the straight line of the electrostatic potential at its middle's atoms, whose slope is the field. In a polar (001) fluorite that line is fitted with a tail from each face, which falls to 31% a plane, so its field is the one that the middle would have without the faces' distortions. The four built-in voltages that we checked against measurements were a mean of 1.3 V (about 190%) off, and two had the wrong sign. Faces of nearly the same energy can have very different barriers, and the search can miss a lower one. Between HfO₂, Hf₀.₅Zr₀.₅O₂ and ZrO₂ on one electrode, beyond the usual shift between those films, 30% of the barriers differed by over 0.25 eV (14% of their mean), and the worst by 2.5 eV, which can reverse the change on switching. So such a difference may come from the face that was found, and not from the film or electrode."], "members": [{"member": "Mo(110)", "note": "Its cell has 80 Å², with an electrode strained by up to 3%. The film is reconstructed at the face that the polarisation points towards, which can move a barrier by several tenths of an eV. It has doubts on the k-mesh.", "r²SCAN+rVV10": 0.17, "TASK": 0.23}, {"member": "Ti-ended TiN(111)", "note": "Its cell has 80 Å², with an electrode strained by up to 2%. The film is reconstructed at the face that the polarisation points towards, which can move a barrier by several tenths of an eV. It has doubts on carriers that may spill into the film in r²SCAN+rVV10 and a barrier that electrons in the film probably pin.", "PBEsol": 0.44, "LDA": 0.45, "RPBE": 0.47}, {"member": "W(110)", "note": "Its cell has 80 Å², with an electrode strained by up to 3%. It has doubts on the k-mesh."}]}, {"quantity": "the energy polarised upwards less downwards, in J/m²", "methods_and_checks": ["Each is a shorted, periodic stack at 0 K, relaxed in r²SCAN+rVV10 in VASP from one domain, with interfaces that the learned potential PET-MAD proposed. The other methods are single points on that structure. The electrodes are strained onto the film, by amounts and in cells that can differ between members. An alloy is one ordered arrangement. A stack with an electrode of pure Fe, Co or Ni has collinear spin, and any other has no spin, even if it's magnetic. These energies have no measured values to be checked against. Faces of nearly the same energy can have very different barriers, and the search can miss a lower one. Between HfO₂, Hf₀.₅Zr₀.₅O₂ and ZrO₂ on one electrode, beyond the usual shift between those films, 30% of the barriers differed by over 0.25 eV (14% of their mean), and the worst by 2.5 eV, which can reverse the change on switching. So such a difference may come from the face that was found, and not from the film or electrode."], "members": [{"member": "Mo(110)", "note": "Its cell has 80 Å², with an electrode strained by up to 3%. The film is reconstructed at the face that the polarisation points towards, which can move a barrier by several tenths of an eV. It has doubts on the k-mesh.", "r²SCAN+rVV10": -0.34, "PBEsol": -0.3, "LDA": -0.34, "RPBE": -0.22}, {"member": "Ti-ended TiN(111)", "note": "Its cell has 80 Å², with an electrode strained by up to 2%. The film is reconstructed at the face that the polarisation points towards, which can move a barrier by several tenths of an eV. It has doubts on carriers that may spill into the film in r²SCAN+rVV10 and a barrier that electrons in the film probably pin.", "r²SCAN+rVV10": -0.31, "PBEsol": -0.3, "LDA": -0.34, "RPBE": -0.24}, {"member": "W(110)", "note": "Its cell has 80 Å², with an electrode strained by up to 3%. It has doubts on the k-mesh.", "r²SCAN+rVV10": -0.06, "PBEsol": -0.05, "LDA": -0.1, "RPBE": 0.06}], "agreement": {"margin": 0.03, "all methods": {"on_each_member's_sign": {"agree": 2, "disagree": 1}, "on_each_pair's_order": {"agree": 2, "disagree": 0, "too_close_to_tell": 1}}, "PBEsol against r²SCAN+rVV10": {"on_each_member's_sign": {"agree": 3, "disagree": 0}, "on_each_pair's_order": {"agree": 2, "disagree": 0, "too_close_to_tell": 1}, "mean_difference": 0.02, "mean_absolute_difference_as_percent_of_the_mean_size": 8.5, "mean_absolute_difference_in_changes_between_members_as_percent_of_their_mean_size": 10.7}, "LDA against r²SCAN+rVV10": {"on_each_member's_sign": {"agree": 3, "disagree": 0}, "on_each_pair's_order": {"agree": 2, "disagree": 0, "too_close_to_tell": 1}, "mean_difference": -0.0233, "mean_absolute_difference_as_percent_of_the_mean_size": 9.9, "mean_absolute_difference_in_changes_between_members_as_percent_of_their_mean_size": 14.3}, "RPBE against r²SCAN+rVV10": {"on_each_member's_sign": {"agree": 2, "disagree": 1}, "on_each_pair's_order": {"agree": 2, "disagree": 0, "too_close_to_tell": 1}, "mean_difference": 0.103, "mean_absolute_difference_as_percent_of_the_mean_size": 43.7, "mean_absolute_difference_in_changes_between_members_as_percent_of_their_mean_size": 17.9}}}, {"quantity": "the energy of the change, with the film polarised upwards, in eV for each atom or OH added, removed or replaced, against the gases' molecules", "methods_and_checks": ["Each is a shorted, periodic stack at 0 K, relaxed in r²SCAN+rVV10 in VASP from one domain, with interfaces that the learned potential PET-MAD proposed. The other methods are single points on that structure. The electrodes are strained onto the film, by amounts and in cells that can differ between members. An alloy is one ordered arrangement. A stack with an electrode of pure Fe, Co or Ni has collinear spin, and any other has no spin, even if it's magnetic. These energies have no measured values to be checked against. Faces of nearly the same energy can have very different barriers, and the search can miss a lower one. Between HfO₂, Hf₀.₅Zr₀.₅O₂ and ZrO₂ on one electrode, beyond the usual shift between those films, 30% of the barriers differed by over 0.25 eV (14% of their mean), and the worst by 2.5 eV, which can reverse the change on switching. So such a difference may come from the face that was found, and not from the film or electrode."], "members": [{"member": "Mo(110)", "note": "Its cell has 80 Å², with an electrode strained by up to 3%. The film is reconstructed at the face that the polarisation points towards, which can move a barrier by several tenths of an eV. It has doubts on the k-mesh.", "r²SCAN+rVV10": -4.3, "PBEsol": -3.99, "LDA": -4.49, "RPBE": -3.38}, {"member": "Ti-ended TiN(111)", "note": "Its cell has 80 Å², with an electrode strained by up to 2%. The film is reconstructed at the face that the polarisation points towards, which can move a barrier by several tenths of an eV. It has doubts on carriers that may spill into the film in r²SCAN+rVV10 and a barrier that electrons in the film probably pin.", "r²SCAN+rVV10": -5.56, "PBEsol": -5.13, "LDA": -5.6, "RPBE": -4.61}, {"member": "W(110)", "note": "Its cell has 80 Å², with an electrode strained by up to 3%. It has doubts on the k-mesh.", "r²SCAN+rVV10": -4.13, "PBEsol": -3.87, "LDA": -4.37, "RPBE": -3.22}], "agreement": {"margin": 0.05, "all methods": {"on_each_member's_sign": {"agree": 3, "disagree": 0}, "on_each_pair's_order": {"agree": 3, "disagree": 0}}, "PBEsol against r²SCAN+rVV10": {"on_each_member's_sign": {"agree": 3, "disagree": 0}, "on_each_pair's_order": {"agree": 3, "disagree": 0}, "mean_difference": 0.333, "mean_absolute_difference_as_percent_of_the_mean_size": 7.1, "mean_absolute_difference_in_changes_between_members_as_percent_of_their_mean_size": 11.9}, "LDA against r²SCAN+rVV10": {"on_each_member's_sign": {"agree": 3, "disagree": 0}, "on_each_pair's_order": {"agree": 3, "disagree": 0}, "mean_difference": -0.157, "mean_absolute_difference_as_percent_of_the_mean_size": 3.4, "mean_absolute_difference_in_changes_between_members_as_percent_of_their_mean_size": 14.0}, "RPBE against r²SCAN+rVV10": {"on_each_member's_sign": {"agree": 3, "disagree": 0}, "on_each_pair's_order": {"agree": 3, "disagree": 0}, "mean_difference": 0.927, "mean_absolute_difference_as_percent_of_the_mean_size": 19.9, "mean_absolute_difference_in_changes_between_members_as_percent_of_their_mean_size": 2.8}}}, {"quantity": "the energy of the change, with the film polarised downwards, in eV for each atom or OH added, removed or replaced, against the gases' molecules", "methods_and_checks": ["Each is a shorted, periodic stack at 0 K, relaxed in r²SCAN+rVV10 in VASP from one domain, with interfaces that the learned potential PET-MAD proposed. The other methods are single points on that structure. The electrodes are strained onto the film, by amounts and in cells that can differ between members. An alloy is one ordered arrangement. A stack with an electrode of pure Fe, Co or Ni has collinear spin, and any other has no spin, even if it's magnetic. These energies have no measured values to be checked against. Faces of nearly the same energy can have very different barriers, and the search can miss a lower one. Between HfO₂, Hf₀.₅Zr₀.₅O₂ and ZrO₂ on one electrode, beyond the usual shift between those films, 30% of the barriers differed by over 0.25 eV (14% of their mean), and the worst by 2.5 eV, which can reverse the change on switching. So such a difference may come from the face that was found, and not from the film or electrode."], "members": [{"member": "Mo(110)", "note": "Its cell has 80 Å², with an electrode strained by up to 3%. The film is reconstructed at the face that the polarisation points towards, which can move a barrier by several tenths of an eV. It has doubts on the k-mesh.", "r²SCAN+rVV10": -4.02, "PBEsol": -3.75, "LDA": -4.21, "RPBE": -3.19}, {"member": "Ti-ended TiN(111)", "note": "Its cell has 80 Å², with an electrode strained by up to 2%. The film is reconstructed at the face that the polarisation points towards, which can move a barrier by several tenths of an eV. It has doubts on carriers that may spill into the film in r²SCAN+rVV10 and a barrier that electrons in the film probably pin.", "r²SCAN+rVV10": -5.31, "PBEsol": -4.88, "LDA": -5.32, "RPBE": -4.41}, {"member": "W(110)", "note": "Its cell has 80 Å², with an electrode strained by up to 3%. It has doubts on the k-mesh.", "r²SCAN+rVV10": -4.08, "PBEsol": -3.82, "LDA": -4.29, "RPBE": -3.27}], "agreement": {"margin": 0.05, "all methods": {"on_each_member's_sign": {"agree": 3, "disagree": 0}, "on_each_pair's_order": {"agree": 3, "disagree": 0}}, "PBEsol against r²SCAN+rVV10": {"on_each_member's_sign": {"agree": 3, "disagree": 0}, "on_each_pair's_order": {"agree": 3, "disagree": 0}, "mean_difference": 0.32, "mean_absolute_difference_as_percent_of_the_mean_size": 7.2, "mean_absolute_difference_in_changes_between_members_as_percent_of_their_mean_size": 13.2}, "LDA against r²SCAN+rVV10": {"on_each_member's_sign": {"agree": 3, "disagree": 0}, "on_each_pair's_order": {"agree": 3, "disagree": 0}, "mean_difference": -0.137, "mean_absolute_difference_as_percent_of_the_mean_size": 3.1, "mean_absolute_difference_in_changes_between_members_as_percent_of_their_mean_size": 15.5}, "RPBE against r²SCAN+rVV10": {"on_each_member's_sign": {"agree": 3, "disagree": 0}, "on_each_pair's_order": {"agree": 3, "disagree": 0}, "mean_difference": 0.847, "mean_absolute_difference_as_percent_of_the_mean_size": 18.9, "mean_absolute_difference_in_changes_between_members_as_percent_of_their_mean_size": 7.0}}}]}